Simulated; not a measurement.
{"formula": "LiTbSe2", "space_group": "R-3m", "property": "large polarons", "method": {"name": "r²SCAN, by Fröhlich's model and Feynman's solution of it, from the band masses, the Born charges and the vibrations at Γ", "program": "our DFT code", "known_error": "In our tests on six simple semiconductors and halides, the electrons' coupling lay within 20% of the value that follows from measurements in five (listed by Devreese, arXiv:cond-mat/0004497) and was half of it in CuCl (whose measured phonon we took from memory), and holes, edges of d or f bands and compounds of Pb, Bi or Po weren't tested; none of those tests used our PAW files with 4f in the core."}, "notes": ["Spin–orbit coupling is left out. Where an edge is made of the levels of Se, other than s levels, it can change that carrier's mass severalfold, and the other values change with the mass.", "With 4f held in the core, the band edges are those of the other electrons, and the real crystal may have a 4f level between them.", "Masses are in electron masses, at the polar phonons' energy from each band edge, and α is the Fröhlich coupling. The model leaves out short-range forces, which can trap a carrier whatever its α.", "Here k is in the reciprocal vectors of the cell that is given.", "The remaining notes are on the crystal's structure and ground state.", "Tb is calculated as trivalent, with its 4f electrons held in the core, so their moment and levels are left out. Its PAW file is pslibrary's, regenerated with an added f projector that was set by agreement with VASP.", "The gap in r²SCAN is typically 20 to 30% too narrow, by our tests."], "caution": "The crystal's structure or ground state is in some doubt; see the notes after the results.", "values": {"electron_frohlich_coupling": 1.61, "electron_polaron_binding_meV": 53, "electron_polaron_mass_m_e": 0.61, "hole_frohlich_coupling": 2.86, "hole_polaron_binding_meV": 94, "hole_polaron_mass_m_e": 2.1, "mean_longitudinal_polar_phonon_meV": 32}, "structure": {"cell": {"a": 4.074, "c": 19.484}, "sites": [["Li", "3a", 0, 0, 0], ["Tb", "3b", 0, 0, 0.5], ["Se", "6c", 0, 0, 0.2507]], "relaxed_in": "r²SCAN", "starting_structure": "a calculated one from the Materials Project"}, "ground_state": {"method": "r²SCAN", "program": "our DFT code", "energy_above_hull_meV_per_atom": 0, "magnetic_order_without_4f_moments": "none"}, "notes_on_the_results": {"notes": ["ε∞ is 6.13 and ε₀ is 19.6, and 1/ε∞ − 1/ε₀, as a mean over directions, is 0.112. The longitudinal polar modes that screen most lie between 27 and 37 meV.", "Electrons, at the zone-boundary point k = (0, 0.5, 1): the conductivity mass is 0.43, and α uses ⟨√m⟩² = 0.48. Summed over the polar modes, α is 1.61, and with a mean phonon of 32 meV the length √(ħ/2mω) is 15.6 Å. The polaron is bound by 53.2 meV, and its mass is 0.61. With the band's anisotropy, the coupling adds to the polaron's mass, to first order, as α = 1.86 would in a round band. By direction and band, the masses run from about 0.28 to 1.6 or more, so one mass stands for them only roughly.", "Holes, at Γ: the conductivity mass is 0.75, and α uses ⟨√m⟩² = 1.6. Summed over the polar modes, α is 2.86, and with a mean phonon of 32 meV the length √(ħ/2mω) is 8.7 Å. The polaron is bound by 94.4 meV, and its mass is 2.1. With the band's anisotropy, the coupling adds to the polaron's mass, to first order, as α = 4.96 would in a round band. By direction and band, the masses run from about 0.21 to 5.1 or more, so one mass stands for them only roughly. The band is no ellipsoid, and by a rough estimate its warping could change the polaron's mass by a tenth to a fifth.", "Each band within 0.12 eV of an edge is calculated out to 0.4 Å⁻¹ from it, and interpolated smoothly between the calculated directions. The conductivity mass is from the carriers' mean squared speed in those bands, by Boltzmann's weights. Their kT is set to two fifths of the phonons' energy, so that a parabolic band's current would be carried at that energy.", "For the coupling and the range of masses, a band is taken as a parabola in each direction, which understates α and the polaron's mass where it flattens further out. Where it doesn't reach the phonons' energy, the parabola is fitted where it comes nearest to that, and is rough. In the coupling, a split-off band counts by its Boltzmann factor at 300 K, or is left out if it's over 0.04 eV away and flat in some direction. A polaron's mass is the conductivity mass times the factor that Feynman's whole solution gives for the ellipsoid that best fits its band.", "The remaining notes are on the crystal's structure and ground state.", "Learned potentials relaxed some other structures of this formula and put them higher, and DFT didn't calculate them, so one may still be lower."]}, "run_times": {"this_property": ["Our DFT code, r²SCAN DFPT Γ-point phonons, permittivity and Born charges with their ground state (4 atoms, 108 k-points, 864-point k-mesh for the field's response in a reduced basis, 1,176-point k-mesh for the sum of the electric susceptibility): 3.1 min on 4 vCPUs (Intel Xeon 6975P-C).", "Our DFT code, r²SCAN DFPT Γ-point phonons with their ground state (4 atoms, 392 k-points): 1.7 min on 4 vCPUs (Intel Xeon 6975P-C).", "Our DFT code, r²SCAN single point with band energies, 2 runs (4 atoms, 108 k-points): 7 s (bands at 56 k-points) and 8 s (bands at 98 k-points) on 4 vCPUs (AMD EPYC).", "Our DFT code, r²SCAN single point with band energies (4 atoms, 108 k-points, bands at 169 k-points): 5 s on 16 vCPUs (Intel Xeon).", "Together these used 22 vCPU-minutes."]}}